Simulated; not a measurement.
{"formula": "Mg2PdAu4", "space_group": "I4/mmm", "property": "Mössbauer parameters", "of": {"nucleus": "197Au"}, "method": {"name": "r²SCAN", "program": "dft", "known_error": "Those of linear gold(I) were 11 to 38% too small, and those of square-planar gold(III) up to 1.9 mm/s off, most of all where the measured one is near zero."}, "notes": ["Spin–orbit coupling is left out, which can move the gradients at and beside Au. In our tests it moved some heavy elements' by next to nothing, and Bi's in Bi₂Se₃ by over half.", "Where the asymmetry is near 1, the signs and Vzz's axis say little.", "The line was fitted to shifts from −1.47 to +2.45 mm/s, so one outside that range may be further off."], "values": {"sites": {"Au": {"isomer_shift_mm_per_s": null, "quadrupole_splitting_mm_per_s": 2.88, "Vzz_1e21_V_per_m2": 24.1, "asymmetry": 0.89, "Vzz_axis": "at 70° to its shortest bond (to Au)"}}}, "structure": {"cell": {"a": 5.56, "c": 8.254}, "sites": [["Mg", "4c", 0, 0.5, 0], ["Pd", "2a", 0, 0, 0], ["Au", "8f", 0.25, 0.25, 0.25]], "relaxed_in": "r²SCAN", "starting_structure": "a calculated one from the Alexandria database"}, "ground_state": {"method": "r²SCAN", "program": "dft", "energy_above_hull_meV_per_atom": 51, "magnetic_order": "none"}, "notes_on_the_results": {"notes": ["The parameters are for atoms at rest. Velocities are for the γ ray of 77.3 keV. The splitting has the sign of eQVzz, for the ground level's tabulated quadrupole moment Q of +547 mb (Stone, IAEA, INDC(NDS)-0833, 2021).", "At Au the isomer shift comes out as +2.47 mm/s.", "By Löwdin's projections in the DFT code, Au's d orbitals hold 9.78 electrons, and dxy + dx²−y² − (dxz + dyz)/2 − dz² is −0.04, with z along the axis of Vzz. These counts move charge from anions to cations, so they compare only between sites with like neighbours, and to about 0.03 electron. A positive imbalance makes Vzz more positive, but uneven p orbitals, which aren't counted, often outweigh it.", "The isomer shift is against a source in Pt, from the density at the nucleus by a straight line that is fitted to the measured shifts of 12 sites. It misses those by nearly a fifth of their range, so the shift isn't given as a value."]}, "run_times": {"this_property": ["r²SCAN single point with electric field gradients (7 atoms, 15×15×15 k-mesh): 87 s on 4 vCPUs (Intel Xeon).", "r²SCAN single point with electric field gradients on a coarser k-mesh as a check (7 atoms, 1,600 k-points): 44 s on 4 vCPUs (Intel Xeon).", "r²SCAN single point (7 atoms, 9×9×9 k-mesh): 17 s on 4 vCPUs (AMD EPYC).", "Together these used 9.9 vCPU-minutes."]}}